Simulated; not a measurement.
{"formula": "Bi2SbAs", "space_group": "R3m", "property": "relaxed structure and formation energy", "method": {"name": "r²SCAN+rVV10", "program": "dft", "known_error": "On layered crystals in our tests, it missed measured formation enthalpies by 0.08 eV per atom and volumes by 1.9% on average. Its competing phases and elements may have used any of our builds. Put on one zero, their energies agreed within 0.13 meV per atom in nine of ten, but about one magnetic run in fifty ended in another state."}, "notes": ["A learned potential took the relaxation's first steps, and DFT finished it. No distortion of lower symmetry was looked for, except any that an order of spins or orbitals brings, so the crystal may be unstable against one.", "The values with spin–orbit coupling rest on a further run, with no atom moved. All the others leave it out. In our tests on four compounds of Pb, formation energies lay 0.12 eV per atom below measured enthalpies on average without the coupling, and 0.03 below with it.", "The hull is built from a list of measured and predicted phases of these elements, in the same method. Most of those were relaxed by a learned potential and then loosely by DFT, which in a few left the potential's cell as it was.", "Without spin–orbit coupling, which lowers free atoms of Tl, Pb, Bi and Po, the cohesive energy is too high.", "The states at the Fermi level are averaged over about 0.1 eV.", "A label such as Bi1 counts that element's sites, in the structure's order.", "Our list of phases has no other structure of this formula, so none was compared."], "structure": {"cell": {"a": 4.195, "c": 25.155}, "sites": [["Bi", "3a", 0, 0, 0], ["Bi", "3a", 0, 0, 0.1831], ["Sb", "3a", 0, 0, 0.3999], ["As", "3a", 0, 0, 0.5743]], "relaxed_in": "r²SCAN+rVV10", "before_relaxation": {"source": "a calculated one from the Alexandria database", "space_group": "R3m", "cell": {"a": 4.264, "c": 25.102}, "sites": [["Bi", "3a", 0, 0, 0], ["Bi", "3a", 0, 0, 0.1831], ["Sb", "3a", 0, 0, 0.4009], ["As", "3a", 0, 0, 0.5748]]}}, "values": {"formation_energy_eV_per_atom": 0.029, "energy_above_hull_meV_per_atom": null, "cohesive_energy_eV_per_atom": 2.71, "band_gap_eV": 0.0, "states_at_fermi_level_per_eV_per_atom": 0.16, "unenhanced_sommerfeld_coefficient_mJ_per_K2_per_mol_of_atoms": 0.37, "density_g_per_cm3": 7.99, "volume_Å3_per_atom": 31.95, "magnetic_order": "none", "formation_energy_with_spin_orbit_eV_per_atom": 0.067, "band_gap_with_spin_orbit_eV": 0.0, "states_at_fermi_level_with_spin_orbit_per_eV_per_atom": 0.17, "dimensions_of_bonding": 2, "is_polar": true, "nearest_neighbours_Å": {"Bi–As": 2.82, "Bi–Sb": 2.94}, "neighbours": {"Bi1": "3 Sb at 2.94 Å and 3 As at 3.36 Å", "Bi2": "3 As at 2.82 Å [BiAs₃ trigonal pyramid]", "Sb": "3 Bi at 2.94 Å [trigonal pyramid]", "As": "6 Bi (3 at 2.82 and 3 at 3.36 Å)"}, "lowest_mixture_of_other_formulas": null, "energy_above_that_mixture_meV_per_atom": null}, "notes_on_the_results": {"notes": ["Through its 3 As, each Bi shares edges with 3 Bi, and corners with 9 Bi (Bi–As–Bi 77 to 167°). That count leaves out Sb.", "The strongest bonds, judged by their lengths, form layers, and the shortest contact between those is Bi–Sb at 3.80 Å.", "The formation energy is relative to rhombohedral Bi, rhombohedral Sb and grey As.", "No moments survive from a start with parallel spins.", "It has no gap, as the valence and conduction bands overlap, by at least 0.46 eV.", "With spin–orbit coupling it has no gap, as the valence and conduction bands overlap by at least 0.57 eV. Without it there is none, as they overlap by at least 0.46 eV. The two overlaps come from different k-points, so a change in them needn't all be the coupling's."]}, "run_times": {"relaxation_and_ground_state": ["The learned potential PET-MAD, first guess at the structure, which DFT may not use (4 atoms): 9 s on 4 vCPUs (AMD EPYC).", "r²SCAN+rVV10 single point, 3 runs (4 atoms): from 7 s (338 k-points, light settings) to 13 s (338 k-points, spin-polarised, light settings) on 4 vCPUs, summing to 28 s.", "r²SCAN+rVV10 relaxation (4 atoms, 392 k-points, 9 steps): 25 s on 4 vCPUs (AMD EPYC).", "r²SCAN+rVV10 relaxation (4 atoms, 2,048 k-points, 6 steps): 23 s on 16 vCPUs (AMD EPYC).", "r²SCAN+rVV10 single point with band energies, 3 runs (4 atoms, 432 k-points): from 11 s (bands at 34 k-points) to 21 s (bands at 208 k-points) on 4 vCPUs (AMD EPYC), summing to 43 s.", "r²SCAN+rVV10 single point with band energies (4 atoms, 432 k-points, bands at 612 k-points): 13 s on 16 vCPUs (AMD EPYC).", "r²SCAN+rVV10 single point with density of states (4 atoms, 1,323 k-points): 10 s on 16 vCPUs (AMD EPYC).", "r²SCAN+rVV10+SOC single point with density of states (4 atoms, 1,323 k-points): 26 s on 16 vCPUs (AMD EPYC).", "r²SCAN+rVV10+SOC single point with band energies (4 atoms, 1,323 k-points, bands at 12 k-points): 19 s on 16 vCPUs (AMD EPYC).", "Together these used 31 vCPU-minutes."]}}